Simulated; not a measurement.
{"formula": "Mn3RhTe8", "space_group": "R-3m", "property": "magnetocrystalline anisotropy and orbital moments", "method": {"name": "r²SCAN with spin–orbit coupling, in the projected form, by second variation, summed by tetrahedra, without the spins' canting", "program": "dft", "known_error": "On 20 ferromagnetic metals in our tests, given their measured structures and orders, it had the measured easy direction for 16 and the anisotropy constant within a factor of two for 10, but another order can reverse its sign. r²SCAN has no unique form for spins that can tilt. On 60 random magnets with small cells, in the DFT code but with smearing, older PAW data and coarser k-meshes, the spin–orbit part in its multicollinear form, which we trust less, differed from the projected form's by a median of 21%, and had the other sign for 6."}, "notes": ["The anisotropy field is 2K/M, the magnetic hardness is √(K/μ₀M²), and the bound on the energy product is for a coercivity as large as that field.", "The anisotropy is for 0 K, and includes the dipolar energy. We haven't tested the orbital moments against measurements.", "An element's sites are numbered as they come in the structure.", "The remaining notes are on the crystal's structure and ground state.", "r²SCAN+rVV10 can give a metal moments that are too large, or that the real one lacks, and can choose the wrong order."], "structure": {"cell": {"a": 7.676, "c": 18.774}, "sites": [["Mn", "9d", 0.5, 0, 0.5], ["Rh", "3b", 0, 0, 0.5], ["Te", "6c", 0, 0, 0.2482], ["Te", "18h", 0.1643, 0.8357, 0.5805]], "relaxed_in": "r²SCAN+rVV10", "starting_structure": "a calculated one from the Alexandria database"}, "values": {"anisotropy_constant_MJ_per_m3": 1.41, "anisotropy_energy_meV_per_magnetic_atom": 0.94, "easy_axis": "c", "direction_is_clear_of_the_k_point_error": true, "anisotropy_field_T": 11, "magnetic_hardness_parameter": 4.13, "bound_on_the_energy_product_kJ_per_m3": 21, "spin_magnetisation_T": 0.32, "orbital_moments_μB": {"spins along c": {"Mn": 0.058, "Rh": 0.024, "Te1": 0.028, "Te2": 0.021}, "spins along a": {"Mn": 0.056, "Rh": 0.042, "Te1": 0.031, "Te2": 0.022}}}, "ground_state": {"method": "r²SCAN+rVV10", "program": "dft", "energy_above_hull_meV_per_atom": 36, "magnetic_order": "ferromagnetic"}, "notes_on_the_results": {"notes": ["Spin–orbit coupling is added to the collinear state by second variation. In r²SCAN the spin moments within atomic spheres are Mn 3.53, Rh −0.07, Te1 −0.19, Te2 −0.14 μB.", "The easy axis is c. Spins at right angles to it, along a, cost 0.94 meV per magnetic atom more, so K = 1.41 MJ/m³, to within about 0.19 from the k-points and how they are summed.", "In meV per magnetic atom, the energy along a less that along c is made of +0.95 from spin–orbit coupling in second variation with smearing, +0.02 from removing the smearing and −0.03 from the dipolar fields between the atoms (without a sample's shape). Half the change in each element's spin–orbit energy is Mn +0.05, Rh −0.07, Te +1.38. That splits what two elements cause together equally between them, and would add up to the first part if second order were exact. Here the shares add up to +1.35, which is far from it, so they are at best a rough guide to which element causes the anisotropy.", "Orbital moments are means over a site's atoms, projected on orthogonalised (Löwdin) atomic orbitals, in second variation, and positive where parallel to the atom's spin.", "The dipolar part is summed over the spin density of the run without spin–orbit coupling. It leaves out each atom's field on itself, taking an atom to be all the points that lie nearest to it.", "In its projected form, r²SCAN sees the spin density only along the direction that is being tested, so a tilt of the spins away from that direction has no exchange field. Symmetry lets the spins cant when they lie along some of these directions. The projected form leaves out the energy of that canting, which can exceed the whole anisotropy, and reverse its sign.", "The finest k-mesh has 3,375 points. The directions' energies are summed on it by tetrahedra, which have no smearing but converge more slowly with the k-mesh. The density, the spin and orbital moments and the elements' shares have a Gaussian smearing of 0.1 eV. The PAW data and the cutoff, of 528 eV, are the defaults of the DFT code."]}, "run_times": {"this_property": ["r²SCAN single point (12 atoms, 5×5×5 k-mesh, spin-polarised): 31 s on 4 vCPUs (Intel Xeon).", "NumPy and SciPy, dipolar sum over the spin density: 12 s on 4 vCPUs (Intel Xeon).", "r²SCAN single point with force-theorem magnetic anisotropy, continued from the converged state, 2 runs (12 atoms, 5×5×5 k-mesh, spin-polarised): 4.0 min (10×10×10 k-mesh for the non-self-consistent bands) and 8.5 min (15×15×15 k-mesh for the non-self-consistent bands) on 4 vCPUs (Intel Xeon).", "Together these used 53 vCPU-minutes."]}}